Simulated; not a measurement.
{"formula": "SiC", "space_group": "P6_3mc", "property": "point defect", "of": {"defect": "Si vacancy", "site": ["Si", "2a", 0, 0, 0]}, "method": {"name": "r²SCAN supercell at one k-point, searched from several starting structures in PBEsol, corrected for its size, and set against HSE06's band edges, with the energies of the states that are stable or nearly so from a larger supercell of 184 atoms", "program": "VASP 6.6.1, with our DFT code for the band edges and the permittivity, and pydefect 0.10.1 for the correction", "known_error": "This sort of defect wasn't checked systematically, but donors' levels deeper than 0.1 eV were 0.4 eV from measured ones on average, and anion vacancies' 0.6 eV; formation energies were 0.5 eV off for Schottky and Frenkel pairs, nearly all in halides, and a like calculation of neutral oxygen vacancies was 0.8 eV off; those tests had no larger supercell."}, "notes": ["The remaining notes are on the crystal's structure and ground state.", "A crystal with this formula and space group has been made, but this one began from another, predicted structure, and needn't have the same arrangement of atoms.", "The gap in r²SCAN is typically 20 to 30% too narrow, by our tests."], "caution": "Some of these results are doubtful; see the notes after them.", "values": {"host_band_gap_eV": 3.14, "stable_charges": null, "transition_levels": [{"charges": "+2/+1", "above_valence_band_eV": 1.43, "below_conduction_band_eV": 1.72}, {"charges": "+1/0", "above_valence_band_eV": null, "below_conduction_band_eV": null}, {"charges": "0/-1", "above_valence_band_eV": null, "below_conduction_band_eV": null}, {"charges": "-1/-2", "above_valence_band_eV": 2.52, "below_conduction_band_eV": 0.62}, {"charges": "-2/-3", "above_valence_band_eV": 2.9, "below_conduction_band_eV": 0.24}], "formation_energy_with_fermi_level_at_valence_band_top_eV": {"+2": 3.28, "+1": 4.7, "0": null, "-1": 8.36, "-2": 10.88, "-3": 13.78, "-4": 17.02}, "formation_energy_with_fermi_level_in_mid_gap_eV": 6.27, "growth_for_these_energies": {"favours_the_defect": "most", "chemical_potentials_from_elements_at_0_K_eV": {"Si": -0.6}, "in_equilibrium_with": ["elemental C"]}, "opposite_growth": {"chemical_potentials_from_elements_at_0_K_eV": {"Si": 0.0}, "in_equilibrium_with": ["elemental Si"], "adds_to_formation_energy_eV": 0.6}, "unpaired_electrons": {"+2": 0, "+1": 1, "0": 0, "-1": 3, "-2": 2, "-3": 1}, "capture_of_a_carrier": {"charge_before": 2, "captures": "electron", "zero_phonon_line_eV": 1.72, "relaxation_energy_eV": 0.36, "mean_phonon_energy_meV": 91, "huang_rhys_factor": null, "classical_barrier_to_nonradiative_capture_eV": null, "emission_peak_if_radiative_eV": 1.36, "emission_width_at_300_K_eV": 0.44}}, "structure": {"cell": {"a": 3.078, "c": 10.076}, "sites": [["Si", "2a", 0, 0, 0], ["Si", "2b", "1/3", "2/3", 0.2501], ["C", "2a", 0, 0, 0.1874], ["C", "2b", "1/3", "2/3", 0.4381]], "relaxed_in": "r²SCAN", "starting_structure": "a calculated one from the Alexandria database"}, "ground_state": {"method": "r²SCAN", "program": "our DFT code", "energy_above_hull_meV_per_atom": 0, "magnetic_order": "none"}, "notes_on_the_results": {"notes": ["Charges from +2 to −4 were calculated, in a supercell of 96 atoms whose images lie 10.1 Å apart. There, at one mean-value k-point, away from Γ, VASP relaxed 91 defect structures with PBEsol, and then, with r²SCAN, the best at each charge that the defect held. A relaxation stops, often at its first step in the second functional, once it is predicted to gain under 4 meV more in the first or 8 meV in the second, and that gain is counted. One that runs out of steps may have up to 50 meV left. The size correction (after Kumagai and Oba) uses a static permittivity of 9.8 to 10.4 by axis. Each of two sites of Si had its own search through the charges. The numbers here are for the site Si1, on which the defect costs least in r²SCAN, to within 0.1 eV, in mid-gap.", "Aligned by the mean electrostatic potential, HSE06's valence-band top lies 0.49 eV below r²SCAN's, and its conduction-band bottom 0.04 eV above r²SCAN's, whose gap is 2.61 eV with the supercell's settings. Unless it is said below, a deep level stays put while those edges move, so its depth changes by that edge's shift.", "With r²SCAN, VASP also relaxed the states that are stable or nearly so in a larger supercell, of 184 atoms whose images lie 13.0 Å apart, and corrected them likewise. That changed their energies by −0.07 eV at +2, +0.01 eV at +1, +0.03 eV at 0, −0.02 eV at −1, −0.07 eV at −2, −0.11 eV at −3, −0.04 eV at −3 with the hole trapped, −0.10 eV at −3 with the hole trapped in another way and −0.24 eV at −4. The results include those changes, while the structures, the relaxation that follows a capture and any other state's energy are the first cell's. Counting from the valence-band top, the first cell alone gave (+2/+1) at 1.34 eV; (+1/−1) at 1.85 eV; (−1/−2) at 2.56 eV; (−2/−3) at 2.95 eV. Not all of that is settled.", "At a charge of −3, with one unpaired electron and 70% of the atoms' spin on two C, its 4 nearest C (at first 1.88 Å away) move about 0.2 Å outwards. At a charge of −2, with two unpaired electrons and 70% of the atoms' spin on three C, its 4 nearest C (at first 1.88 Å away) move about 0.15 Å outwards. At a charge of −1, with three unpaired electrons and 73% of the atoms' spin on four C, its 4 nearest C (at first 1.88 Å away) move about 0.15 Å outwards. At a charge of +1, with one unpaired electron and 63% of the atoms' spin on one C, one C atom nearby moves 2.4 Å, into the empty site, and then has 3 C at 1.57 Å. At a charge of +2, one C atom nearby moves 2.4 Å, into the empty site, and then has 3 C at 1.53 Å.", "At a charge of +2 the defect can capture an electron from the conduction-band bottom, which frees 1.72 eV. The atoms then move, by 0.6 amu^½ Å in mass-weighted distance, and give 0.36 eV to phonons, so the emission peaks at 1.36 eV. Of that relaxation, 0.10 eV is the correction for the cell's size, mostly for the ions' polarisation beyond it. The motion and its forces are only those within the cell. By the forces that set off that motion, the phonons' mean energy is 91 meV. That makes the band 0.43 eV wide at half its height in the cold, and 0.44 eV at 300 K. The classical barrier to capture and the Huang–Rhys factor are too sensitive to the small forces that were left on the initial structure to be given. Any error in HSE06's gap passes into these energies. Stiff modes rule the phonons' mean energy, so a Huang–Rhys factor made from it would be a lower bound. In our tests in GaN, this method's emission peaks were 0.15 to 0.9 eV too low.", "At a charge of −2 or above, the vacancy's holes can bond the anions around it in many ways. So further starting structures brought those anions together, or moved one towards the empty site. The most promising new structures, if any, were also relaxed in r²SCAN, and count where it finds them clearly lower. A still lower one isn't ruled out. That near the conduction-band bottom, and at so high a charge, (−2/−3) may not lie in the gap at all, given the error of the correction for the cell's size.", "The levels on the other site are only for information, and are from r²SCAN's energies in the first supercell, counted from HSE06's valence-band top. On Si2 it costs 0.09 eV less in mid-gap, and has (+2/+1) at 1.28 eV; (+1/−1) at 1.88 eV; (−1/−2) at 2.64 eV; (−2/−3) at 3.01 eV.", "The closed shell at a charge of 0 came out unstable beside a stable open one, from whose structure it wasn't started. So a lower form or spin of it may have been missed, and its energy and levels aren't settled.", "These numbers aren't settled, and are only for information. The charges that came out stable are +2, +1, −1, −2 and −3. With the Fermi level at the valence-band top, the formation energy came out at 7.33 eV at a charge of 0. Counted from the valence-band top, the runs put the level (+1/−1) at 1.83 eV.", "The size correction reaches 4.0 eV in the first supercell, so the energy at a charge of −3 and −4 is less sure. Its structure at a charge of 0 isn't described here, and may differ by bonds that are broken or made. Each charge's spin was chosen at a k-point that splits degenerate levels, and in PBEsol unless another came close there, so a higher one may be the true one. At a charge of +1 and +2 it has in effect become C on Si's site beside a vacancy of C. No barrier to that change was calculated, so a plain vacancy may persist, with other levels. Only the nearest neighbours are listed, so longer bonds may be left out. An element's sites are numbered in the order in which the structure lists them. HSE06 often makes so wide a gap too narrow, by a few tenths of an eV or, in the widest, by over 2 eV, so levels may lie further from one edge or both than is given, and one just inside the true gap may be missed. The edges' error also passes into the formation energies of charged states, and of those with a shallow or localised carrier.", "The remaining notes are on the crystal's structure and ground state.", "Another structure of this formula is level with the crystal within the error of its estimate. The estimate rests on a stored DFT result in VASP's r²SCAN, shifted by a fit to the scale of our DFT code's r²SCAN. Only the shift depends on a structure that a learned potential relaxed."]}, "run_times": {"this_property": ["Our DFT code, r²SCAN single point (8 atoms, 192 k-points): 10 s on 4 vCPUs (Intel Xeon).", "Our DFT code, HSE06 single point with band energies (8 atoms, 192 k-points, bands at 2 k-points): 10 s on 16 vCPUs (Intel Xeon).", "Our DFT code, r²SCAN single point with band energies (8 atoms, 300 k-points, bands at 4 k-points): 7 s on 4 vCPUs (Intel Xeon).", "Our DFT code, r²SCAN DFPT Γ-point phonons, permittivity and Born charges with their ground state (8 atoms, 192 k-points, further k-points of its own for the field's response): 13 s on 16 vCPUs (Intel Xeon).", "pydefect, finite-size charge corrections, 102 runs: 2 to 7 s each on 4 vCPUs, summing to 4.5 min.", "Its runs, timed or not, include those on the perfect crystal, and any on an element, but not those behind its hull of competing phases."]}}